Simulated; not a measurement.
{"formula": "Mg2PtSi", "space_group": "P6_3/mmc", "property": "shifts of the vibrations at Γ with pressure", "method": {"name": "harmonic modes at Γ, from force constants by perturbation theory in r²SCAN, in cells with 2% less and more volume, with the shape and atoms relaxed", "program": "The DFT code, with our own scripts for the modes and their slopes", "known_error": "In our only test on a metal, Sb, the slope was nearly twice the measured one, while in 14 insulators without moments, half of 62 measured slopes, all under 10 cm⁻¹ per GPa, were met within 0.4."}, "notes": ["A Grüneisen parameter is −d ln ν/d ln V, and a slope is that times the frequency over the bulk modulus, both at zero pressure and 0 K.", "In our tests, two codes' Grüneisen parameters differed by up to 0.15 for lines above 170 cm⁻¹, and mostly by up to 0.4 for those from 90 to 150, and none under 90 was compared. For a line near 90 cm⁻¹ that pressure softens fast, they were −5.9 and −4.4.", "In our tests on 20 non-magnetic metals in r²SCAN, 1.5 times the k-points along each axis changed the highest line's Grüneisen parameter by 3% or less in 18, and by 10 and 14% in the other two.", "The k-points can move a metal's low modes far: in our tests a denser mesh raised one by half in one metal, and made a large imaginary one real in another.", "The values leave out spin–orbit coupling."], "caution": "Some of these results are doubtful; see the notes after them.", "values": {"highest_mode_slope_cm-1_per_GPa": 4.9, "highest_mode_gruneisen_parameter": 1.51, "least_gruneisen_parameter_of_modes_from_50_cm-1": -0.1, "modes": [{"frequency_cm-1": 77, "symmetry": "E2g", "allowed_in": "Raman", "gruneisen_parameter": 1.2, "slope_cm-1_per_GPa": 0.9, "kinetic_energy_and_motion": "Pt 90%"}, {"frequency_cm-1": 102, "symmetry": "B1g", "allowed_in": "neither Raman nor infrared", "gruneisen_parameter": 3.6, "slope_cm-1_per_GPa": 3.5, "kinetic_energy_and_motion": "Pt 91%"}, {"frequency_cm-1": 147, "symmetry": "B1g", "allowed_in": "neither Raman nor infrared", "gruneisen_parameter": -0.1, "slope_cm-1_per_GPa": -0.1, "kinetic_energy_and_motion": "Si 84%"}, {"frequency_cm-1": 163, "symmetry": "A2u", "allowed_in": "infrared", "gruneisen_parameter": 2.8, "slope_cm-1_per_GPa": 4.4, "kinetic_energy_and_motion": "Mg 43%, Si 29%, Pt 28%"}, {"frequency_cm-1": 184, "symmetry": "E2u", "allowed_in": "neither Raman nor infrared", "gruneisen_parameter": 1.56, "slope_cm-1_per_GPa": 2.8, "kinetic_energy_and_motion": "Mg 100%"}, {"frequency_cm-1": 184, "symmetry": "E1u", "allowed_in": "infrared", "gruneisen_parameter": 1.85, "slope_cm-1_per_GPa": 3.3, "kinetic_energy_and_motion": "Mg 69%, Pt 25%"}, {"frequency_cm-1": 233, "symmetry": "A2u", "allowed_in": "infrared", "gruneisen_parameter": 1.24, "slope_cm-1_per_GPa": 2.8, "kinetic_energy_and_motion": "Si 61%, Mg 39%"}, {"frequency_cm-1": 254, "symmetry": "E2g", "allowed_in": "Raman", "gruneisen_parameter": 1.94, "slope_cm-1_per_GPa": 4.8, "kinetic_energy_and_motion": "Mg 49%, Si 41%; stretches Pt–Si"}, {"frequency_cm-1": 264, "symmetry": "B1g", "allowed_in": "neither Raman nor infrared", "gruneisen_parameter": 1.68, "slope_cm-1_per_GPa": 4.3, "kinetic_energy_and_motion": "Mg 90%"}, {"frequency_cm-1": 280, "symmetry": "E1g", "allowed_in": "Raman", "gruneisen_parameter": 1.55, "slope_cm-1_per_GPa": 4.2, "kinetic_energy_and_motion": "Mg 100%"}, {"frequency_cm-1": 294, "symmetry": "B2u", "allowed_in": "neither Raman nor infrared", "gruneisen_parameter": 1.92, "slope_cm-1_per_GPa": 5.4, "kinetic_energy_and_motion": "Mg 100%"}, {"frequency_cm-1": 312, "symmetry": "E1u", "allowed_in": "infrared", "gruneisen_parameter": 1.77, "slope_cm-1_per_GPa": 5.3, "kinetic_energy_and_motion": "Si 84%; stretches Pt–Si"}, {"frequency_cm-1": 328, "symmetry": "E2g", "allowed_in": "Raman", "gruneisen_parameter": 1.62, "slope_cm-1_per_GPa": 5.1, "kinetic_energy_and_motion": "Si 51%, Mg 48%; stretches Pt–Si"}, {"frequency_cm-1": 336, "symmetry": "A1g", "allowed_in": "Raman", "gruneisen_parameter": 1.51, "slope_cm-1_per_GPa": 4.9, "kinetic_energy_and_motion": "Mg 100%"}], "bulk_modulus_GPa": 104, "percent_change_of_axes_for_1_percent_of_volume": {"a": 0.24, "c": 0.52}}, "structure": {"cell": {"a": 4.274, "c": 8.521}, "sites": [["Mg", "4f", "1/3", "2/3", 0.5848], ["Pt", "2c", "1/3", "2/3", 0.25], ["Si", "2b", 0, 0, 0.25]], "relaxed_in": "r²SCAN", "starting_structure": "a measured one from the Crystallography Open Database"}, "ground_state": {"method": "r²SCAN", "program": "dft", "energy_above_hull_meV_per_atom": 0, "magnetic_order": "none"}, "notes_on_the_results": {"notes": ["If it's really a metal, free electrons largely hide the infrared lines.", "A separate calculation of its harmonic spectrum, by frozen waves, found no imaginary mode at its own wavevectors."]}, "run_times": {"this_property": ["r²SCAN relaxation in a fixed cell, 5 runs (8 atoms, 864 k-points): from 7 s (2 steps) to 10 s (3 steps) on 16 vCPUs (AMD EPYC), summing to 41 s.", "r²SCAN DFPT Γ-point phonons with their ground state, 3 runs (8 atoms, 864 k-points): 2.2 to 3.1 min each on 16 vCPUs (AMD EPYC), summing to 7.8 min.", "Together these used 2.3 vCPU-hours."]}}